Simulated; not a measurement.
{"layers_of": "B", "formula": "B", "series": "Only the coverage changes.", "face": "W(110)", "about": "Part of a network of reactions for the thermal atomic layer deposition of W on itself. The slab was cut from the crystal at rev-vdW-DF2's lattice (a = 3.172 Å), and is 6.7 Å thick, with its lowest 50% of atoms held. In rev-vdW-DF2's tests of this slab with Cl, CO and an adatom, a finer k-mesh than the energies' moved an energy of adsorption by up to 0.04 eV (2.1%), a wider cell (where the site was the same) by 0.010 eV (0.5%), and more held layers by 0.02 eV (0.8%), where the percentages are of those energies' mean size.", "method": "Plane-wave PAW DFT in our DFT code. rev-vdW-DF2 made the structures and vibrations, from starts that learned potentials proposed, and r²SCAN+rVV10, optB88-vdW and RPBE are single points on those structures. optB88-vdW is close kin to rev-vdW-DF2, so their agreement shows little. RPBE has no dispersion, so it binds large fragments too weakly, to the slab and to each other. A star marks what is adsorbed. Energies are electronic, with no zero-point energy unless they say so. PET-MAD ran with D3 dispersion. The slab is W64, with its lowest 32 atoms held, in a cell of 1.14 nm² by 22.5 Å, with a dipole correction. Its k-mesh is 3×3 for structures and 3×3 for energies, which are extrapolated from a Gaussian smearing of 0.2 eV. Each energy had a search for lower electronic states. rev-vdW-DF2's also tested for a magnet, and the other methods have spin only where it found one. Each layer is the lowest that was found with every copy whole and touching the slab, and with no atom of the slab over about 1.8 Å from its site. It has to repeat with the cell, so an order that doesn't fit is missed. Copies may not come within bonding distance, of about 1.25 single bonds, except by metal, Si or B atoms, or as bare P. Nothing here tests a layer against breaking up, or against a compound of the film.", "known_errors": ["Against 9 binding energies of H, O and small molecules on Ru, Rh and Ir, derived from measurements, the mean absolute error was 0.33 eV (29% of the mean size) in rev-vdW-DF2, 0.49 (43%) in r²SCAN+rVV10, 0.33 (29%) in optB88-vdW and 0.29 (25%) in RPBE. In rev-vdW-DF2, all of them were too strong. RPBE's error is mostly that of NH₃ and two alkanes, which it binds too weakly or not at all. In rev-vdW-DF2, 7 differences between them of over 0.2 eV (0.61 on average) were 25% off, and 100% had the right sign. So rev-vdW-DF2 missed our pass mark (0.2 eV and 25%, with differences under 50% off and 85% right in sign). Trends between faces are barely tested. No measured case had a halogen, a precursor or a large ligand, or was on Mo or a compound.", "Against the 7 densest layers seen in vacuum on Ru and Rh, the mean absolute error was 0.10 of a layer (17% of the mean size) in rev-vdW-DF2, 0.14 (23%) in r²SCAN+rVV10, 0.10 (17%) in optB88-vdW and 0.08 (14%) in RPBE. Ours end where one more molecule binds by under 30 kT, partly at assumed temperatures, and Cl's and Br's were 56% and 31% too dense in rev-vdW-DF2, though slow sticking may limit the measured ones. Against 2 measured falls of binding with coverage on Ru, the mean absolute error was 0.18 eV (41% of the mean size) in rev-vdW-DF2, 0.15 (34%) in r²SCAN+rVV10, 0.18 (40%) in optB88-vdW and 0.07 (16%) in RPBE. So rev-vdW-DF2 met our pass mark (20% in the layers, and 0.2 eV and 50% in the falls). No measured case was of a large ligand, or on Mo or a compound.", "For 42 random fragments and faces, a search twice as long from another seed differed by 0.010 eV a copy on average over 216 counts (4% of their mean change with coverage), and 0.24 at worst, where no atom of the slab had moved by over 0.8 Å. Where one had, it was 0.037 eV a copy on average over 69 counts (11% of their mean change with coverage), and 0.23 at worst.", "In 54 random cases with no spin in the narrower cells, VASP's r²SCAN+rVV10 gave the changes in a copy's mean energy with coverage within 0.011 eV of this program's on average (2.4% of their mean size), and 0.05 eV at worst."], "search": "At each count the learned potential PET-MAD began 64 to 112 relaxations, of ordered and random arrangements and of changes to the lowest. Another learned potential also ranked the lowest, with short anneals. DFT relaxed up to 4 of each count, and a lower one may exist.", "reaction": "BH3(g) → B* + 1.5 H2(g)", "how_to_read": "A further copy's energy is the mean for those added since the row before. Structures have z from the clean slab's highest atom. Only the last listed copy vibrates, with everything else still, and it needn't be a typical one.", "clean_face_in_rev-vdW-DF2": {"sides_Å": [[10.99, 0.0], [-3.66, 10.36]], "repeats_of_its_smallest_cell": 16, "work_function_eV": 5.02, "highest_atoms_Å": "W 0.00 0.00 -2.17; W -0.92 2.59 -2.17; W -1.83 5.18 -2.17; W -2.75 7.77 -2.17; W 2.75 0.00 -2.17; W 1.83 2.59 -2.17; W 0.92 5.18 -2.17; W 0.00 7.77 -2.17; W 5.49 0.00 -2.17; W 4.58 2.59 -2.17; W 3.66 5.18 -2.17; W 2.75 7.77 -2.17; W 8.24 0.00 -2.17; W 7.32 2.59 -2.17; W 6.41 5.18 -2.17; W 5.49 7.77 -2.17; W 0.92 1.30 0.00; W 0.00 3.88 0.00; W -0.92 6.47 0.00; W -1.83 9.06 0.00; W 3.66 1.30 0.00; W 2.75 3.88 0.00; W 1.83 6.47 0.00; W 0.92 9.06 0.00; W 6.41 1.29 0.00; W 5.49 3.89 0.00; W 4.58 6.47 0.00; W 3.66 9.06 0.00; W 9.16 1.29 0.00; W 8.24 3.88 0.00; W 7.32 6.47 0.00; W 6.41 9.06 0.00"}, "layers": [{"copies": 1, "per_nm²": 0.9, "each_further_copy_eV": {"rev-vdW-DF2": -1.21, "r²SCAN+rVV10": -1.39, "optB88-vdW": -1.05, "RPBE": -1.02, "range": "0.37 eV, 32% of their mean size (0.34 eV without RPBE)", "signs": "agree"}, "in_rev-vdW-DF2": {"copies_by_their_bonds": {"B to 4 W": 1}, "bonds_to_the_slab_Å": {"B–W": "2.10 to 2.44"}, "mean_bader_charge_e": -0.75, "work_function_eV": 5.12, "largest_move_of_a_slab_atom_Å": 0.12, "the_last_copy's_wavenumbers_cm-1": "268 547 620", "structure_Å": "B -2.75 7.77 1.22"}}, {"copies": 3, "per_nm²": 2.6, "each_further_copy_eV": {"rev-vdW-DF2": -1.58, "r²SCAN+rVV10": -1.68, "optB88-vdW": -1.42, "RPBE": -1.36, "range": "0.32 eV, 21% of their mean size (0.26 eV without RPBE)", "signs": "agree"}, "mean_of_all_copies_eV": {"rev-vdW-DF2": -1.45, "r²SCAN+rVV10": -1.58, "optB88-vdW": -1.3, "RPBE": -1.24}, "in_rev-vdW-DF2": {"copies_by_their_bonds": {"B to 3 W": 2, "B to 4 W": 1}, "bonds_to_the_slab_Å": {"B–W": "2.13 to 2.79"}, "to_the_nearest_other_copy_Å": "1.61 to 1.73", "contacts_of_bonding_length_between_copies": {"B–B": 2}, "mean_bader_charge_e": -0.52, "work_function_eV": 5.21, "largest_move_of_a_slab_atom_Å": 0.16, "the_last_copy_is_bonded": "B to 3 W", "the_last_copy's_wavenumbers_cm-1": "414 552 829", "structure_Å": "B 6.72 10.76 1.52; B -2.90 8.01 1.36; B -3.04 9.72 1.56"}}, {"copies": 6, "per_nm²": 5.3, "each_further_copy_eV": {"rev-vdW-DF2": -1.68, "r²SCAN+rVV10": -1.75, "optB88-vdW": -1.49, "RPBE": -1.45, "range": "0.30 eV, 19% of their mean size (0.26 eV without RPBE)", "signs": "agree"}, "mean_of_all_copies_eV": {"rev-vdW-DF2": -1.57, "r²SCAN+rVV10": -1.67, "optB88-vdW": -1.39, "RPBE": -1.35}, "in_rev-vdW-DF2": {"copies_by_their_bonds": {"B to 3 W": 6}, "bonds_to_the_slab_Å": {"B–W": "2.19 to 2.34"}, "to_the_nearest_other_copy_Å": "1.64 to 1.74", "contacts_of_bonding_length_between_copies": {"B–B": 6}, "mean_bader_charge_e": -0.43, "work_function_eV": 5.35, "largest_move_of_a_slab_atom_Å": 0.17, "the_last_copy's_wavenumbers_cm-1": "491 521 673", "structure_Å": "B 3.49 7.40 1.60; B 2.15 8.34 1.60; B 5.18 9.78 1.60; B 3.84 10.73 1.60; B 5.89 -0.28 1.52; B 5.10 8.05 1.52"}}, {"copies": 9, "per_nm²": 7.9, "each_further_copy_eV": {"rev-vdW-DF2": -1.59, "r²SCAN+rVV10": -1.7, "optB88-vdW": -1.4, "RPBE": -1.39, "range": "0.31 eV, 20% of their mean size (0.30 eV without RPBE)", "signs": "agree"}, "mean_of_all_copies_eV": {"rev-vdW-DF2": -1.57, "r²SCAN+rVV10": -1.68, "optB88-vdW": -1.39, "RPBE": -1.36}, "in_rev-vdW-DF2": {"copies_by_their_bonds": {"B to 3 W": 7, "B to 1 W": 1, "B to 4 W": 1}, "bonds_to_the_slab_Å": {"B–W": "2.17 to 2.71"}, "to_the_nearest_other_copy_Å": "1.63 to 1.77", "contacts_of_bonding_length_between_copies": {"B–B": 14}, "mean_bader_charge_e": -0.36, "work_function_eV": 5.03, "largest_move_of_a_slab_atom_Å": 0.24, "the_last_copy_is_bonded": "B to 3 W", "the_last_copy's_wavenumbers_cm-1": "486 617 836", "structure_Å": "B -1.72 10.79 1.65; B -0.38 9.87 1.69; B -0.48 8.13 1.80; B -1.89 9.12 2.24; B -3.28 10.09 1.56; B 0.95 7.25 1.59; B 2.56 7.75 1.39; B -2.08 7.44 1.67; B 7.58 8.39 1.66"}}, {"copies": 12, "per_nm²": 10.5, "each_further_copy_eV": {"rev-vdW-DF2": -1.29, "r²SCAN+rVV10": -1.3, "optB88-vdW": -1.16, "RPBE": -0.99, "range": "0.31 eV, 26% of their mean size (0.14 eV without RPBE)", "signs": "agree"}, "mean_of_all_copies_eV": {"rev-vdW-DF2": -1.5, "r²SCAN+rVV10": -1.58, "optB88-vdW": -1.34, "RPBE": -1.27}, "in_rev-vdW-DF2": {"copies_by_their_bonds": {"B to 3 W": 12}, "bonds_to_the_slab_Å": {"B–W": "2.14 to 2.45"}, "to_the_nearest_other_copy_Å": "1.61 to 1.70", "contacts_of_bonding_length_between_copies": {"B–B": 12}, "mean_bader_charge_e": -0.41, "work_function_eV": 5.46, "largest_move_of_a_slab_atom_Å": 0.31, "the_last_copy's_wavenumbers_cm-1": "465 519 696", "structure_Å": "B 4.69 0.39 1.61; B 8.57 5.74 1.62; B 2.48 10.05 1.64; B -1.07 4.82 1.61; B 5.42 10.00 1.63; B 3.16 -0.30 1.50; B 0.53 5.45 1.53; B -2.31 7.44 1.55; B 3.98 10.72 1.62; B 10.65 0.16 1.41; B 0.58 7.15 1.67; B -0.73 8.22 1.75"}}, {"copies": 16, "per_nm²": 14.1, "each_further_copy_eV": {"rev-vdW-DF2": -1.35, "r²SCAN+rVV10": -1.34, "optB88-vdW": -1.14, "RPBE": -1.14, "range": "0.21 eV, 17% of their mean size (0.21 eV without RPBE)", "signs": "agree"}, "mean_of_all_copies_eV": {"rev-vdW-DF2": -1.46, "r²SCAN+rVV10": -1.52, "optB88-vdW": -1.29, "RPBE": -1.24}, "in_rev-vdW-DF2": {"copies_by_their_bonds": {"B to 3 W": 16}, "bonds_to_the_slab_Å": {"B–W": "2.29 to 2.52"}, "to_the_nearest_other_copy_Å": "1.74 to 1.81", "contacts_of_bonding_length_between_copies": {"B–B": 20}, "mean_bader_charge_e": -0.35, "work_function_eV": 5.64, "largest_move_of_a_slab_atom_Å": 0.12, "the_last_copy's_wavenumbers_cm-1": "431 507 656", "structure_Å": "B -1.39 4.87 1.56; B 7.76 2.28 1.56; B 2.27 10.05 1.56; B 0.44 7.46 1.56; B 1.39 2.90 1.56; B 10.55 0.31 1.56; B 5.06 8.08 1.56; B 3.22 5.49 1.56; B 2.04 8.27 1.78; B 0.20 5.68 1.79; B 9.36 3.09 1.78; B 7.53 0.50 1.79; B 10.78 2.09 1.78; B 8.95 -0.50 1.79; B 3.46 7.27 1.78; B 1.62 4.68 1.78"}}, {"copies": 17, "per_nm²": 14.9, "each_further_copy_eV": {"rev-vdW-DF2": -1.78, "r²SCAN+rVV10": -1.88, "optB88-vdW": -1.72, "RPBE": -1.36, "range": "0.52 eV, 31% of their mean size (0.16 eV without RPBE)", "signs": "agree"}, "mean_of_all_copies_eV": {"rev-vdW-DF2": -1.48, "r²SCAN+rVV10": -1.54, "optB88-vdW": -1.31, "RPBE": -1.24}, "in_rev-vdW-DF2": {"copies_by_their_bonds": {"B to 3 W": 17}, "bonds_to_the_slab_Å": {"B–W": "2.17 to 2.53"}, "to_the_nearest_other_copy_Å": "1.61 to 1.75", "contacts_of_bonding_length_between_copies": {"B–B": 20}, "mean_bader_charge_e": -0.36, "work_function_eV": 5.69, "largest_move_of_a_slab_atom_Å": 0.35, "the_last_copy's_wavenumbers_cm-1": "458 514 706", "structure_Å": "B 6.64 3.32 1.65; B 4.69 0.35 1.66; B 8.39 5.76 1.78; B 2.48 10.02 1.66; B -1.20 4.79 1.78; B -0.24 1.93 1.68; B 5.42 9.95 1.67; B 3.15 -0.31 1.48; B -1.49 2.98 1.83; B 0.43 5.46 1.57; B -2.34 7.47 1.53; B 4.03 10.81 1.79; B 10.62 0.27 1.56; B 0.52 7.14 1.67; B -0.76 8.22 1.76; B 7.91 2.26 1.83; B 6.75 4.99 1.52"}}, {"copies": 19, "per_nm²": 16.7, "each_further_copy_eV": {"rev-vdW-DF2": -1.26, "r²SCAN+rVV10": -1.25, "optB88-vdW": -1.04, "RPBE": -1.05, "range": "0.22 eV, 19% of their mean size (0.22 eV without RPBE)", "signs": "agree"}, "mean_of_all_copies_eV": {"rev-vdW-DF2": -1.46, "r²SCAN+rVV10": -1.51, "optB88-vdW": -1.28, "RPBE": -1.22}, "in_rev-vdW-DF2": {"copies_by_their_bonds": {"B to 3 W": 19}, "bonds_to_the_slab_Å": {"B–W": "2.18 to 2.56"}, "to_the_nearest_other_copy_Å": "1.64 to 1.79", "contacts_of_bonding_length_between_copies": {"B–B": 24}, "mean_bader_charge_e": -0.33, "work_function_eV": 5.82, "largest_move_of_a_slab_atom_Å": 0.26, "the_last_copy's_wavenumbers_cm-1": "435 515 602", "structure_Å": "B 6.46 3.20 1.80; B 4.70 0.53 1.79; B 8.39 5.75 1.79; B 2.41 9.88 1.80; B -1.18 4.80 1.80; B -0.24 1.93 1.69; B 5.42 9.95 1.69; B 3.17 -0.31 1.54; B -1.51 2.96 1.82; B 0.44 5.51 1.59; B -2.32 7.47 1.54; B 2.28 8.11 1.59; B 4.03 10.80 1.82; B 10.63 0.25 1.58; B 0.69 7.28 1.81; B -0.72 8.28 1.82; B 4.90 2.36 1.54; B 7.85 2.22 1.87; B 6.73 4.95 1.54"}}, {"copies": 25, "per_nm²": 22.0, "each_further_copy_eV": {"rev-vdW-DF2": -1.32, "r²SCAN+rVV10": -1.31, "optB88-vdW": -1.12, "RPBE": -1.07, "range": "0.25 eV, 21% of their mean size (0.20 eV without RPBE)", "signs": "agree"}, "mean_of_all_copies_eV": {"rev-vdW-DF2": -1.42, "r²SCAN+rVV10": -1.46, "optB88-vdW": -1.25, "RPBE": -1.19}, "in_rev-vdW-DF2": {"copies_by_their_bonds": {"B to 3 W": 22, "B to 4 W": 3}, "bonds_to_the_slab_Å": {"B–W": "2.23 to 2.61"}, "to_the_nearest_other_copy_Å": "1.66 to 1.81", "contacts_of_bonding_length_between_copies": {"B–B": 36}, "mean_bader_charge_e": -0.3, "work_function_eV": 5.93, "largest_move_of_a_slab_atom_Å": 0.33, "the_last_copy_is_bonded": "B to 3 W", "the_last_copy's_wavenumbers_cm-1": "428 513 665", "structure_Å": "B 4.61 4.40 1.76; B 7.64 0.51 1.87; B 9.39 3.03 1.91; B 4.58 0.68 1.81; B 8.10 5.87 1.79; B 2.27 10.01 1.86; B 3.29 5.44 1.89; B -1.41 4.90 1.89; B -0.20 2.07 1.88; B 5.35 9.89 1.90; B 3.08 -0.21 1.57; B 1.35 2.92 1.60; B 1.60 4.62 1.87; B -2.75 7.62 1.43; B 3.50 7.25 1.94; B 5.12 8.00 1.90; B 10.52 0.34 1.62; B 0.23 5.60 1.93; B 2.10 8.24 1.91; B 0.48 7.44 1.90; B -0.83 8.46 1.78; B 4.61 2.61 1.45; B 7.87 2.21 1.65; B 6.41 5.28 1.44; B 6.57 7.02 1.79"}}, {"copies": 27, "per_nm²": 23.7, "each_further_copy_eV": {"rev-vdW-DF2": -1.67, "r²SCAN+rVV10": -1.73, "optB88-vdW": -1.42, "RPBE": -1.54, "range": "0.31 eV, 19% of their mean size (0.31 eV without RPBE)", "signs": "agree"}, "mean_of_all_copies_eV": {"rev-vdW-DF2": -1.44, "r²SCAN+rVV10": -1.48, "optB88-vdW": -1.26, "RPBE": -1.21}, "in_rev-vdW-DF2": {"copies_by_their_bonds": {"B to 3 W": 22, "B to 4 W": 4, "B to 1 W": 1}, "bonds_to_the_slab_Å": {"B–W": "2.20 to 2.60"}, "to_the_nearest_other_copy_Å": "1.67 to 1.81", "contacts_of_bonding_length_between_copies": {"B–B": 46}, "mean_bader_charge_e": -0.28, "work_function_eV": 5.61, "largest_move_of_a_slab_atom_Å": 0.35, "the_last_copy_is_bonded": "B to 3 W", "the_last_copy's_wavenumbers_cm-1": "426 493 648", "structure_Å": "B 4.61 4.51 1.73; B 7.55 0.51 1.92; B 9.36 3.07 1.92; B 4.47 0.77 1.81; B 8.09 5.89 1.81; B 9.16 1.29 2.35; B 2.20 10.06 1.94; B 3.26 5.47 1.93; B -1.43 4.93 1.94; B 2.86 1.82 1.81; B -0.22 2.08 1.92; B 5.30 9.87 1.92; B 2.87 0.02 1.46; B 1.46 2.89 1.94; B 1.60 4.66 1.98; B -2.72 7.65 1.46; B 3.46 7.30 1.98; B 5.09 8.02 1.94; B 10.45 0.38 1.66; B 0.20 5.65 1.98; B 2.07 8.29 1.98; B 0.41 7.48 1.93; B -0.95 8.44 1.73; B 4.46 2.57 1.46; B 7.86 2.21 1.66; B 6.39 5.30 1.46; B 6.56 7.06 1.81"}}], "denser_layers": "The search stopped at our limit of 24 copies a nm². The last rows may lie past any real saturation.", "unevenness": "In rev-vdW-DF2 these counts lie above patches of a thinner and a denser layer: 3 (0.36 eV a cell), 12 (0.28 eV a cell), 16 (0.40 eV a cell), 25 (0.59 eV a cell). Either the copies gather into islands, or the cell or the search missed a lower arrangement.", "whether_the_methods_agree_on_further_copies": {"margin_eV": 0.05, "on_each_member's_sign": {"agree": 10, "disagree": 0}, "on_each_pair's_order": {"agree": 28, "disagree": 7, "too_close_to_tell": 10}}, "run_times": ["a search for a fragment's layers with the learned potential PET-MAD (91 atoms): 2,432 s on 16 vCPUs (Intel Xeon).", "anneals by molecular dynamics, and relaxations with a learned potential, and not DFT, 10 runs (65 to 91 atoms): 88 to 142 s each on one shared H100.", "relaxations with a learned potential, and not DFT, 10 runs (65 to 91 atoms): 1 to 2 s each on one shared H100.", "rev-vdW-DF2 relaxation of a slab in our DFT code, 33 runs (64 to 91 atoms): 74 to 425 s each on 16 vCPUs (AMD EPYC, Intel Xeon).", "rev-vdW-DF2 single point on a slab in our DFT code, with a search for lower electronic states, 12 runs (64 to 91 atoms): 35 to 642 s each on 16 vCPUs (AMD EPYC, Intel Xeon).", "r²SCAN+rVV10 single point on a slab in our DFT code, with a search for lower electronic states, 11 runs (64 to 91 atoms): 110 to 230 s each on 16 vCPUs (AMD EPYC, Intel Xeon).", "optB88-vdW single point on a slab in our DFT code, with a search for lower electronic states, 11 runs (64 to 91 atoms): 41 to 168 s each on 16 vCPUs (AMD EPYC, Intel Xeon).", "RPBE single point on a slab in our DFT code, with a search for lower electronic states, 11 runs (64 to 91 atoms): 34 to 72 s each on 16 vCPUs (AMD EPYC, Intel Xeon).", "rev-vdW-DF2 force constants of an adsorbate by finite differences in our DFT code, 10 runs (65 to 91 atoms): 167 to 815 s each on 16 vCPUs (AMD EPYC, Intel Xeon)."]}